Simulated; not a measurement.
{"formula": "TlFeCr2O8", "space_group": "C2/m", "property": "effective masses", "method": {"name": "r²SCAN+U without spin–orbit coupling or phonons, as the bare bands' conductivity masses, averaged over each edge's carriers at 300 K", "program": "The DFT code and BoltzTraP2 26.3.1"}, "notes": ["A carrier's mass is the harmonic mean over directions.", "The distance to the next band is the least at one k-point, among the states within 0.1 eV of the edge.", "The moments are held in their order, which a real crystal may have lost at 300 K. Another order, even of nearly the same energy, can halve or double a heavy mass.", "These masses can depend strongly on the U, and with the same U two codes differed by a quarter in one of our tests. Real carriers in such a crystal may hop as small polarons, which are left out.", "The remaining notes are on the crystal's structure and ground state.", "In our tests on oxides, the gap in r²SCAN with a U missed measured ones by 0.5 eV on average, and was about as often too wide as too narrow.", "r²SCAN+U can choose the wrong magnetic order, or give one to a crystal that really has none."], "caution": "Some of these results are doubtful; see the notes after them.", "values": {"electron_mass_mₑ": 3.1, "electron_masses_by_direction_mₑ": {"along b": 1.2, "at 4° from a": 11, "at 4° from the normal to the ab plane": 34}, "electron_density_of_states_mass_mₑ": 6.7, "effective_density_of_conduction_states_at_300_K_per_cm3": 4.3e+20, "distance_to_the_next_conduction_band_of_its_spin_eV": 0.08, "hole_mass_mₑ": 3.7, "hole_masses_by_direction_mₑ": {"at 2° from the normal to the ab plane": 1.7, "along b": 5.8, "at 2° from a": 16}, "hole_density_of_states_mass_mₑ": 11, "effective_density_of_valence_states_at_300_K_per_cm3": 8.6e+20, "distance_to_the_next_valence_band_of_its_spin_eV": 0.0}, "structure": {"cell": {"a": 8.698, "b": 5.509, "c": 7.824, "beta": 95.3}, "sites": [["Tl", "2a", 0, 0, 0], ["Fe", "2c", 0, 0, 0.5], ["Cr", "4i", 0.3746, 0, 0.7041], ["O", "4i", 0.2263, 0, 0.5592], ["O", "4i", 0.321, 0, 0.8943], ["O", "8j", 0.02, 0.2517, 0.3198]], "relaxed_in": "r²SCAN+U (U = 2.5 eV on Fe and 1 eV on Cr)", "starting_structure": "a calculated one from the Materials Project"}, "ground_state": {"method": "r²SCAN+U", "program": "dft", "energy_above_hull_meV_per_atom": 0, "magnetic_order": "antiferromagnetic"}, "notes_on_the_results": {"notes": ["The magnetic cell is twice as large as the crystal's primitive cell. That folds the bands, so the next band can be the same one, brought from another wavevector.", "The remaining notes are on the crystal's structure and ground state.", "Learned potentials relaxed some other structures of this formula and put them higher, and DFT didn't calculate them, so one may still be lower."], "on_the_method": {"known_error": "We have no test on magnets or on bands as narrow as its electrons' and holes', whose masses depend strongly on the functional and the U, and whose real carriers often hop as small polarons."}}, "run_times": {"this_property": ["r²SCAN+U single point with band energies, 6 runs (24 atoms, 120 k-points, spin-polarised): from 18 s (bands at 1 k-point) to 1.7 min (bands at 289 k-points) on 16 vCPUs, summing to 5.6 min.", "BoltzTraP2, band interpolation and Boltzmann transport (24 atoms, 22 bands, 566 irreducible k-points): 15 s on 4 vCPUs (AMD EPYC).", "Together these used 91 vCPU-minutes."]}}